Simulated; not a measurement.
{"formula": "SrAgAs", "space_group": "P6_3/mmc", "property": "elastic stiffness", "method": {"name": "r²SCAN, from the stresses under strains of about 1% with the atoms relaxed, at 0 K", "program": "dft", "known_error": "In our tests of r²SCAN on semiconductors and insulators without moments, the bulk modulus was typically 6% from the measured one (167 crystals), and the shear modulus 4%, mostly too high (57)."}, "notes": ["The constants are the independent ones, in Voigt's notation, with x along a and y in the plane of a and b.", "The first three moduli are a polycrystal's, as Hill's means of Reuss's and Voigt's bounds, and they give the sound speeds and the Debye temperature. The hydrostatic bulk modulus is a single crystal's, in the limit of zero pressure. The minimum conductivity is Cahill's estimate of what vibrations alone would carry in the same solid fully disordered, at high temperature, and isn't the crystal's.", "An elastically stable crystal can still have unstable vibrations."], "caution": "The crystal's structure or ground state is in some doubt; see the notes after the results.", "values": {"bulk_modulus_GPa": 55.3, "shear_modulus_GPa": 35.0, "young_modulus_GPa": 86.8, "poisson_ratio": 0.24, "elastically_stable": true, "elastic_constants_GPa": {"C11": 131, "C12": 47.3, "C13": 24.9, "C33": 71.8, "C44": 29.4}, "density_g_per_cm3": 6.01, "hydrostatic_bulk_modulus_GPa": 52.0, "bulk_modulus_bounds_GPa": [52.0, 58.7], "shear_modulus_bounds_GPa": [34.2, 35.9], "universal_anisotropy_index": 0.38, "bulk_over_shear_modulus": 1.58, "young_moduli_along_x_y_z_GPa": [110, 110, 64.8], "linear_compressibilities_along_x_y_z_per_TPa": [4.06, 4.06, 11.1], "longitudinal_sound_speed_km_per_s": 4.12, "transverse_sound_speed_km_per_s": 2.41, "mean_sound_speed_km_per_s": 2.68, "debye_temperature_K": 273, "minimum_lattice_thermal_conductivity_W_per_m_K": 0.58}, "measured": ["Measured: Debye temperature 220 K (single crystal, calorimetric, low-temperature Cp/T fit with T^3 and T^5 terms)."], "structure": {"cell": {"a": 4.537, "c": 8.381}, "sites": [["Sr", "2a", 0, 0, 0], ["Ag", "2c", "1/3", "2/3", 0.25], ["As", "2d", "1/3", "2/3", 0.75]], "relaxed_in": "r²SCAN", "starting_structure": "a measured one from the Crystallography Open Database"}, "ground_state": {"method": "r²SCAN", "program": "dft", "energy_above_hull_meV_per_atom": 0, "magnetic_order": "none"}, "notes_on_the_results": {"notes": ["The remaining notes are on the crystal's structure and ground state.", "Learned potentials relaxed some other structures of this formula and put them higher, and DFT didn't calculate them, so one may still be lower.", "In r²SCAN, a gap as narrow as this crystal's is often half the real one, or less."]}, "run_times": {"this_property": ["r²SCAN relaxation in a fixed cell for the elastic constants, 4 runs (6 atoms, 1,800 k-points): from 12 s (1 step) to 83 s (3 steps) on 16 vCPUs (AMD EPYC), summing to 2.4 min."]}}